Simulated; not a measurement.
{"formula": "CsZn3F9", "space_group": "P6/mmm", "property": "optical response and colour of a metal", "method": {"name": "r²SCAN", "program": "dft", "known_error": "In our tests on 21 metals, its reflectance near 633 nm missed the measured one by 4 percentage points in the median, but by 19 to 28 in copper, TiN and AuAl₂, and in an earlier test by 38 in VN."}, "notes": ["The spectrum is that of independent particles, without local fields or spin–orbit coupling. The free electrons' damping isn't calculated, but taken as 0.1 eV. The transitions between bands are smeared by 0.1 eV, and their lifetimes, which would smooth peaks and dips, are left out.", "A reflectance is a flat surface's at normal incidence, and the colour is that of its mirror reflection in daylight. They and ε are means over polarisations. The film is free-standing and has that mean ε, and the sunlight is AM1.5G. The sphere is far smaller than the wavelength, and a value for a range is a mean over photon energy. The dip is the lowest clear local minimum from 390 to 750 nm, and its place is only rough.", "The lowest plasmon is taken as the first energy at which ε₁ rises through zero with an ε₂ under 2, or under 5 if that zero is sharp. The strongest peak of energy loss can lie far higher."], "caution": "The crystal's structure or ground state is in some doubt; see the notes after the results.", "structure": {"cell": {"a": 7.399, "c": 3.862}, "sites": [["Cs", "1a", 0, 0, 0], ["Zn", "3g", 0.5, 0, 0.5], ["F", "3f", 0.5, 0, 0], ["F", "6m", 0.2042, 0.4084, 0.5]], "relaxed_in": "r²SCAN", "starting_structure": "a calculated one from the Alexandria database"}, "values": {"unscreened_plasma_energy_of_free_electrons_eV": 2.63, "least_unscreened_plasma_energy_over_polarisations_eV": 2.37, "polarisation_of_plasmon_and_onset": "along c", "lowest_plasmon_eV": 2.61, "interband_onset_eV": null, "width_of_clear_window_above_plasmon_eV": 6.25, "reflectance_percent": {"450 nm": 16, "550 nm": 35, "633 nm": 31, "650 nm": 29}, "permittivity_at_633_nm": {"ε1": -0.74, "ε2": 1.6}, "dip_in_reflectance": {"wavelength_nm": 680, "reflectance_percent": 27}, "interband_ε2": {"0.5 eV": 11, "0.75 eV": 2.7, "1 eV": 2.9, "1.25 eV": 1.4, "1.5 eV": 0.36, "2 eV": 1.5, "3 eV": 0.05, "5 eV": 0.04}, "plasmonic_quality_−ε1/ε2_at_633_nm": 0.45, "colour_CIELAB": {"L*": 65, "a*": -13, "b*": 31, "C*": 34}, "sunlight_absorbed_by_an_opaque_piece_percent": 51, "daylight_through_a_10_nm_film_percent": 91, "width_of_hyperbolic_range_eV": 0.0, "absorption_of_a_small_sphere_in_water_um2_per_um3": {"400 to 700 nm": 16, "700 to 1350 nm": 45}, "mean_interband_ε2_from_800_to_2500_nm": 2.8}, "ground_state": {"method": "r²SCAN", "program": "dft", "energy_above_hull_meV_per_atom": 21, "magnetic_order": "none"}, "notes_on_the_results": {"notes": ["The free electrons' plasma energy is 2.63 eV (2.4 across c and 3.1 along c). The plasmon is given for light polarised along c, where the crystal conducts best. With the transitions between bands, the lowest plasmon lies at 2.61 eV, where that polarisation's ε₁ rises through zero and ε₂, with the free electrons' part, is 0.09. By axis, the lowest plasmons are: 2.21 eV across c and 2.61 eV along c.", "Up to 8 eV, the mean ε₂ of the transitions between bands has a local peak of 1.6 at 1.9 eV. For light polarised along c, the ε₂ of the transitions between bands is already over 1 at 0.3 eV, the lowest energy that is looked at, so no onset is given. But it falls under 1 higher up. Counting only energies below 5 eV, it stays there longest from 2.13 eV, and that stretch ends at 8.86 eV. It stays under 1 from the plasmon up to 8.86 eV, which is a clear window of 6.25 eV.", "At 633 nm, by axis, ε is −0.48 + 1.4i across c and −1.2 + 2.0i along c. Depending on the polarisation, it reflects 27% across c and 38% along c, a contrast of 11 points.", "Between 0.5 and 5 eV, a small sphere of it in water absorbs with its most prominent peak at 1.48 eV, where its cross-section for each volume is 112 μm² per μm³ and ε is −3.5 + 0.56i for the polarisation that absorbs most. The sphere's plasmon needs ε₁ near −3.5 and a small ε₂.", "From 2.22 eV to 2.60 eV, ε₁ is negative for one polarisation and positive for another. But to count as hyperbolic it has to be larger in size than ε₂ in both, and no such range is 0.05 eV wide. Within that stretch it comes nearest at 2.32 eV, where ε is 0.34 + 0.88i across c and −0.90 + 0.16i along c.", "The remaining notes are on the crystal's structure and ground state.", "By the formula's charges, its anions' p bands have holes, which r²SCAN tends to spread too far. A real crystal would probably trap those, on single anions or between two, and so have a gap."]}, "run_times": {"this_property": ["r²SCAN single point with independent-particle optics (13 atoms, 396 k-points, 112 bands, k·p interpolation between the k-points): 80 s on 4 vCPUs (Intel Xeon)."]}}